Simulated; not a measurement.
{"formula": "Y3Au3Al8", "space_group": "C2/m", "property": "optical response and colour of a metal", "method": {"name": "r²SCAN", "program": "dft", "known_error": "In our tests on 21 metals, its reflectance near 633 nm missed the measured one by 4 percentage points in the median, but by 19 to 28 in copper, TiN and AuAl₂, and in an earlier test by 38 in VN."}, "notes": ["The spectrum is that of independent particles, without local fields or spin–orbit coupling. The free electrons' damping isn't calculated, but taken as 0.1 eV. The transitions between bands are smeared by 0.1 eV, and their lifetimes, which would smooth peaks and dips, are left out.", "A reflectance is a flat surface's at normal incidence, and the colour is that of its mirror reflection in daylight. They and ε are means over polarisations. The film is free-standing and has that mean ε, and the sunlight is AM1.5G. The sphere is far smaller than the wavelength, and a value for a range is a mean over photon energy.", "r²SCAN puts the filled d bands of Au too high, so any transitions from them begin too low, in a true metal by some tenths of an eV.", "The lowest plasmon is taken as the first energy at which ε₁ rises through zero with an ε₂ under 2, or under 5 if that zero is sharp. The strongest peak of energy loss can lie far higher. Over 8 eV ε₁ often grazes zero, so the plasmon can be many eV wide, and another zero could have counted. Its energy hasn't been tested against measurement."], "values": {"unscreened_plasma_energy_of_free_electrons_eV": 3.34, "least_unscreened_plasma_energy_over_polarisations_eV": 2.84, "polarisation_of_plasmon_and_onset": "in the direction in which the crystal conducts best", "lowest_plasmon_eV": 14.16, "interband_onset_eV": null, "reflectance_percent": {"450 nm": 56, "550 nm": 57, "633 nm": 57, "650 nm": 57}, "permittivity_at_633_nm": {"ε1": 0.27, "ε2": 24}, "interband_ε2": {"0.5 eV": 65, "0.75 eV": 53, "1 eV": 38, "1.25 eV": 33, "1.5 eV": 28, "2 eV": 24, "3 eV": 17, "5 eV": 6.8}, "colour_CIELAB": {"L*": 80, "a*": -1, "b*": 1, "C*": 1}, "sunlight_absorbed_by_an_opaque_piece_percent": 40, "daylight_through_a_10_nm_film_percent": 19, "width_of_hyperbolic_range_eV": 0.0, "absorption_of_a_small_sphere_in_water_um2_per_um3": {"400 to 700 nm": 13, "700 to 1350 nm": 4.6}, "mean_interband_ε2_from_800_to_2500_nm": 41}, "structure": {"cell": {"a": 15.878, "b": 4.347, "c": 9.658, "beta": 127.07}, "sites": [["Y", "2a", 0, 0, 0], ["Y", "4i", 0.2984, 0, 0.299], ["Au", "2c", 0, 0, 0.5], ["Au", "4i", 0.3478, 0, 0.71], ["Al", "4i", 0.1388, 0, 0.8575], ["Al", "4i", 0.1466, 0, 0.4273], ["Al", "4i", 0.3418, 0, 0.9681], ["Al", "4i", 0.4989, 0, 0.3088]], "relaxed_in": "r²SCAN", "starting_structure": "a calculated one from the Alexandria database"}, "ground_state": {"method": "r²SCAN", "program": "dft", "energy_above_hull_meV_per_atom": 50, "magnetic_order": "none"}, "notes_on_the_results": {"notes": ["The free electrons' plasma energy is 3.34 eV (3.6 along c, 3.5 along b and 2.8 perpendicular to the bc plane). The plasmon is given for light polarised in the direction in which the crystal conducts best. That polarisation's ε₁ first rises through zero at 1.66 eV, but with an ε₂ of 25 that is too damped to count as a plasmon. The lowest zero that is sharp, or has little loss, is the plasmon at 14.16 eV.", "For light polarised in the direction in which the crystal conducts best, the ε₂ of the transitions between bands is already over 1 at 0.3 eV, the lowest energy that is looked at, so no onset is given. A clear window, in which it stays under 1 just above the plasmon, is looked for only where the plasmon lies under 5 eV.", "At 633 nm, by axis, ε is −2.6 + 26i nearly perpendicular to the ab plane, −1.8 + 23i along b and 5.1 + 25i at 7° from a. Depending on the polarisation, the reflectance runs from 54 to 59%, a contrast of 5 points.", "The absorption of a small sphere of it in water has no strong, clear peak between 0.5 and 5 eV, but rises to 77 μm² per μm³ by 5 eV. The sphere's plasmon needs ε₁ near −3.5 and a small ε₂.", "From 0.47 eV to 2.75 eV, ε₁ is negative for one polarisation and positive for another. But to count as hyperbolic it has to be larger in size than ε₂ in both, and no such range is 0.05 eV wide. Within that stretch it comes nearest at 1.16 eV, where ε is −11 + 35i along b and 9.6 + 31i nearly perpendicular to the bc plane."]}, "run_times": {"this_property": ["r²SCAN single point with independent-particle optics (14 atoms, 240 k-points, 120-point k-mesh for the optics, 152 bands, k·p interpolation between the k-points): 41 s on 16 vCPUs (AMD EPYC)."]}}